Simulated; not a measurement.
{"formula": "Li4HoSc3Se8", "space_group": "R-3m", "property": "effective masses", "method": {"name": "r²SCAN without spin–orbit coupling or phonons, as the bare bands' conductivity masses, averaged over each edge's carriers at 300 K", "program": "Our DFT code and BoltzTraP2 26.3.1", "known_error": "We have no test with 4f electrons in the core, and in our tests against HSE06 with spin–orbit coupling, r²SCAN's mean masses were 8% off for the electrons of 12 semiconductors and 13% off for the holes of nine, which were mostly too light."}, "notes": ["A carrier's mass is the harmonic mean over directions.", "The distance to the next band is the least at one k-point, among the states within 0.1 eV of the edge.", "Real 4f levels, which are left out, can lie within the gap, and then take the place of a band edge.", "Spin–orbit coupling splits a degenerate valence top, and can make the holes' density-of-states mass lighter.", "The calculated cell is nearly 4 copies of a smaller one. That folds the bands, so the next band can be the same one, brought from another wavevector.", "The remaining notes are on the crystal's structure and ground state.", "Ho is calculated as trivalent, with its 4f electrons held in the core, so their moment and levels are left out. Its PAW file is pslibrary's, regenerated with an added f projector that was set by agreement with VASP.", "The gap in r²SCAN is typically 20 to 30% too narrow, by our tests."], "structure": {"cell": {"a": 7.811, "c": 19.26}, "sites": [["Li", "3a", 0, 0, 0], ["Li", "9e", 0.5, 0, 0], ["Ho", "3b", 0, 0, 0.5], ["Sc", "9d", 0.5, 0, 0.5], ["Se", "6c", 0, 0, 0.2465], ["Se", "18h", 0.1619, 0.8381, 0.0851]], "relaxed_in": "r²SCAN", "starting_structure": "a calculated one from the Alexandria database"}, "values": {"electron_mass_mₑ": 0.67, "electron_masses_by_direction_mₑ": {"in the ab plane": 0.59, "along c": 0.91}, "electron_density_of_states_mass_mₑ": 1.3, "effective_density_of_conduction_states_at_300_K_per_cm3": 3.6e+19, "distance_to_the_next_conduction_band_eV": 0.0, "hole_mass_mₑ": 0.67, "hole_masses_by_direction_mₑ": {"in the ab plane": 0.54, "along c": 1.3}, "hole_density_of_states_mass_mₑ": 1.7, "effective_density_of_valence_states_at_300_K_per_cm3": 5.7e+19, "distance_to_the_next_valence_band_eV": 0.0}, "ground_state": {"method": "r²SCAN", "program": "our DFT code", "energy_above_hull_meV_per_atom": 6, "magnetic_order_without_4f_moments": "none"}, "notes_on_the_results": {"notes": ["Two bands meet at the conduction bottom, to within 5 meV.", "Two bands meet at the valence top, to within 5 meV."]}, "run_times": {"this_property": ["Our DFT code, r²SCAN single point with band energies, 2 runs (16 atoms, 3×3×3 k-mesh): 10 s (bands at 1 k-point) and 23 s (bands at 28 k-points) on 4 vCPUs (Intel Xeon).", "Our DFT code, r²SCAN single point with band energies, 5 runs (16 atoms, 3×3×3 k-mesh): from 13 s (bands at 134 k-points) to 42 s (bands at 320 k-points) on 16 vCPUs (Intel Xeon), summing to 2.5 min.", "BoltzTraP2, band interpolation and Boltzmann transport (16 atoms, 6 bands, 641 irreducible k-points): 16 s on 4 vCPUs (AMD EPYC).", "Together these used 42 vCPU-minutes."]}}